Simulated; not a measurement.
{"formula": "Ti5Ta5Ge6", "space_group": "Amm2", "property": "optical response and colour of a metal", "method": {"name": "r²SCAN", "program": "dft", "known_error": "In our tests on 21 metals, its reflectance near 633 nm missed the measured one by 4 percentage points in the median, but by 19 to 28 in copper, TiN and AuAl₂, and in an earlier test by 38 in VN."}, "notes": ["The spectrum is that of independent particles, without local fields or spin–orbit coupling. The free electrons' damping isn't calculated, but taken as 0.1 eV. The transitions between bands are smeared by 0.1 eV, and their lifetimes, which would smooth peaks and dips, are left out.", "A reflectance is a flat surface's at normal incidence, and the colour is that of its mirror reflection in daylight. They and ε are means over polarisations. The film is free-standing and has that mean ε, and the sunlight is AM1.5G. The sphere is far smaller than the wavelength, and a value for a range is a mean over photon energy.", "The lowest plasmon is taken as the first energy at which ε₁ rises through zero with an ε₂ under 2, or under 5 if that zero is sharp. The strongest peak of energy loss can lie far higher. Over 8 eV ε₁ often grazes zero, so the plasmon can be many eV wide, and another zero could have counted. Its energy hasn't been tested against measurement."], "values": {"unscreened_plasma_energy_of_free_electrons_eV": 2.57, "least_unscreened_plasma_energy_over_polarisations_eV": 1.61, "polarisation_of_plasmon_and_onset": "along a", "lowest_plasmon_eV": 19.78, "interband_onset_eV": null, "reflectance_percent": {"450 nm": 48, "550 nm": 51, "633 nm": 52, "650 nm": 52}, "permittivity_at_633_nm": {"ε1": 6.7, "ε2": 23}, "interband_ε2": {"0.5 eV": 68, "0.75 eV": 40, "1 eV": 29, "1.25 eV": 26, "1.5 eV": 23, "2 eV": 23, "3 eV": 15, "5 eV": 11}, "colour_CIELAB": {"L*": 77, "a*": 0, "b*": 3, "C*": 3}, "sunlight_absorbed_by_an_opaque_piece_percent": 46, "daylight_through_a_10_nm_film_percent": 21, "width_of_hyperbolic_range_eV": 0.0, "absorption_of_a_small_sphere_in_water_um2_per_um3": {"400 to 700 nm": 12, "700 to 1350 nm": 5.0}, "mean_interband_ε2_from_800_to_2500_nm": 34}, "structure": {"cell": {"a": 5.142, "b": 13.395, "c": 7.463}, "sites": [["Ti", "2a", 0, 0, 0], ["Ti", "8f", 0.2487, 0.1659, 0.282], ["Ta", "2b", 0.5, 0, 0.5825], ["Ta", "4d", 0, 0.1265, 0.6497], ["Ta", "4e", 0.5, 0.1206, 0.9007], ["Ge", "2a", 0, 0, 0.3774], ["Ge", "2b", 0.5, 0, 0.183], ["Ge", "4d", 0, 0.1951, 0.978], ["Ge", "4e", 0.5, 0.2013, 0.58]], "relaxed_in": "r²SCAN", "starting_structure": "a calculated one from the Alexandria database"}, "ground_state": {"method": "r²SCAN", "program": "dft", "energy_above_hull_meV_per_atom": 16, "magnetic_order": "none"}, "notes_on_the_results": {"notes": ["The free electrons' plasma energy is 2.57 eV (3.7 along a, 1.6 along b and 1.9 along c). The plasmon is given for light polarised along a, where the crystal conducts best. That polarisation's ε₁ first rises through zero at 1.25 eV, but with an ε₂ of 23 that is too damped to count as a plasmon. The lowest zero that is sharp, or has little loss, is the plasmon at 19.78 eV.", "For light polarised along a, the ε₂ of the transitions between bands is already over 1 at 0.3 eV, the lowest energy that is looked at, so no onset is given. A clear window, in which it stays under 1 just above the plasmon, is looked for only where the plasmon lies under 5 eV.", "At 633 nm, depending on the polarisation, it reflects 52% along a, 50% along b and 54% along c, a contrast of 4 points.", "The absorption of a small sphere of it in water has no strong, clear peak between 0.5 and 5 eV, but rises to 42 μm² per μm³ by 5 eV. The sphere's plasmon needs ε₁ near −3.5 and a small ε₂.", "From 3.53 eV to 5.40 eV, ε₁ is negative for one polarisation and positive for another, and that is the widest of several such stretches. But to count as hyperbolic it has to be larger in size than ε₂ in both, and no such range is 0.05 eV wide. Within that stretch it comes nearest at 4.92 eV, where ε is −1.3 + 10i along a, 1.9 + 9.9i along b and 3.0 + 11i along c."]}, "run_times": {"this_property": ["r²SCAN single point with independent-particle optics (16 atoms, 252 k-points, 126-point k-mesh for the optics, 233 bands, k·p interpolation between the k-points): 65 s on 16 vCPUs (Intel Xeon)."]}}